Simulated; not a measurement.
{"formula": "Y3CoZn", "space_group": "P-1", "property": "electric field gradients and quadrupole couplings", "method": {"name": "r²SCAN", "program": "dft", "known_error": "In our tests on 74 crystals, none a known magnet or with a U, 83 quadrupole couplings lay typically 10% from the measured ones, but small ones can be far off, and in four salts with nearly degenerate d orbitals Fe's Mössbauer splittings were mostly 1.6 to 3 times too large."}, "notes": ["The gradients are for atoms at rest. Vzz is the tensor's principal value of largest size. A coupling is the size of eQVzz/h, for the isotope's tabulated quadrupole moment Q (Stone, IAEA, INDC(NDS)-0833, 2021). A site's number counts its element's sites in the structure's order.", "The gradients are those of the magnetic state, whose order, uneven filling of the orbitals or slight distortion can give a site a gradient or an asymmetry that the structure's symmetry forbids. Where it makes a site's atoms differ, the largest is given. An NQR line leaves out the hyperfine field of that order, which would split it.", "The remaining notes are on the crystal's structure and ground state.", "r²SCAN puts the magnetic metals Cr, Fe and Co too low in energy beside many of their compounds, so one that has been made can seem unstable, most of all where that element is among its competing phases.", "r²SCAN can give a metal moments that are too large, or that the real one lacks, and can choose the wrong order."], "caution": "Some of these results are doubtful; see the notes after them.", "values": {"sites": {"Y1": {"Vzz_1e21_V_per_m2": -2.62, "asymmetry": 0.46}, "Y2": {"Vzz_1e21_V_per_m2": -3.46, "asymmetry": 0.67}, "Y3": {"Vzz_1e21_V_per_m2": -7.87, "asymmetry": 0.69}, "Co": {"Vzz_1e21_V_per_m2": -2.05, "asymmetry": 0.64, "Vzz_axis": "at 65° to its shortest bond (to Co)", "isotope": "59Co", "quadrupole_coupling_size_MHz": 20.8, "highest_NQR_line_MHz": 4.26}, "Zn": {"Vzz_1e21_V_per_m2": 2.71, "asymmetry": 0.63, "isotope": "67Zn", "quadrupole_coupling_size_MHz": 8.0, "highest_NQR_line_MHz": 2.25}}}, "structure": {"cell": {"a": 5.479, "b": 6.22, "c": 8.157, "alpha": 73, "beta": 81.84, "gamma": 65.26}, "sites": [["Y", "2i", 0.0183, 0.1717, 0.1318], ["Y", "2i", 0.336, 0.1936, 0.6649], ["Y", "2i", 0.3573, 0.4792, 0.232], ["Co", "2i", 0.4663, 0.8428, 0.9844], ["Zn", "2i", 0.1442, 0.773, 0.5088]], "relaxed_in": "r²SCAN", "starting_structure": "a calculated one from the Alexandria database"}, "ground_state": {"method": "r²SCAN", "program": "dft", "energy_above_hull_meV_per_atom": 71, "magnetic_order": "antiferromagnetic"}, "notes_on_the_results": {"notes": ["By Löwdin's projections, Co's d orbitals hold 7.88 electrons, and dxy + dx²−y² − (dxz + dyz)/2 − dz² is 0.00, with z along the axis of Vzz. These counts move charge from anions to cations, so they compare only between sites with like neighbours, and to about 0.03 electron. A positive imbalance makes Vzz more positive, but uneven p orbitals, which aren't counted, often outweigh it.", "At Y1, Y2, Y3 and Zn, a coarser mesh of k-points may change the gradient by up to a quarter, or by 0.04 × 10²¹ V/m² where it is small."]}, "run_times": {"this_property": ["r²SCAN single point with electric field gradients, 2 runs (20 atoms, spin-polarised): 2.3 min (200 k-points) and 4.7 min (420 k-points) on 16 vCPUs (AMD EPYC).", "r²SCAN single point (20 atoms, 200 k-points, spin-polarised): 3.7 min on 16 vCPUs (AMD EPYC).", "Together these used 2.8 vCPU-hours."]}}